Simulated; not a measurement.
{"formula": "Cs3Pb2Cl4F3", "space_group": "Imm2", "property": "spin–orbit splittings at the band edges", "method": {"name": "r²SCAN with spin–orbit coupling", "program": "dft", "known_error": "In our tests on 11 semiconductors with no atom heavier than tellurium, r²SCAN's split-off energies were typically 5% under the measured ones (in Carrier and Wei, arXiv:cond-mat/0403409), while its gaps are usually too narrow, and its spin splittings have had only one test against measurement (Sakano et al., arXiv:1205.3005)."}, "notes": ["The bands, and so the gap, were made self-consistent with spin–orbit coupling, with no atom moved.", "The ground state's gap with the coupling is from another run, whose band edges were sought in another way.", "Coordinates of k are in the reciprocal axes of the conventional cell.", "The remaining notes are on the crystal's structure and ground state.", "Without spin–orbit coupling, the gap in r²SCAN+rVV10 of a halide of Tl or Pb is typically about 10% too narrow.", "With spin–orbit coupling a gap in r²SCAN+rVV10 is usually too narrow, so it needn't be nearer the real one than the gap without."], "values": {"r²SCAN_gap_without_the_coupling_eV": 3.63, "r²SCAN_gap_with_the_coupling_eV": 2.59, "valence_top_at": "near k = (0.48, 0.02, 0.5)", "conduction_bottom_at": "near k = (0.42, 0.08, 0.5)", "valence_spin_splitting_meV": 15, "valence_spin_splitting_coefficient_α_eV_Å": 0.27, "conduction_spin_splitting_meV": 220, "conduction_spin_splitting_coefficient_α_eV_Å": 1.2}, "structure": {"cell": {"a": 4.717, "b": 27.496, "c": 5.755}, "sites": [["Cs", "2a", 0, 0, 0], ["Cs", "4d", 0, 0.1832, 0.0531], ["Pb", "4d", 0, 0.413, 0.0963], ["Cl", "4d", 0, 0.3069, 0.0757], ["Cl", "4d", 0, 0.4091, 0.5889], ["F", "2b", 0, 0.5, 0.152], ["F", "4d", 0, 0.0856, 0.6671]], "relaxed_in": "r²SCAN+rVV10", "starting_structure": "a calculated one from the Alexandria database"}, "ground_state": {"method": "r²SCAN+rVV10", "program": "dft", "energy_above_hull_meV_per_atom": 71, "magnetic_order": "none"}, "notes_on_the_results": {"notes": ["Without the coupling, neither edge is a threefold level that lies clear of the other bands, so no split-off energy is given.", "Spins at the valence edge: the band's two branches lie 15 meV apart. The edge lies 0.028 Å⁻¹ from the zone-boundary point k = (0.5, 0, 0.5), where time reversal makes them meet, and 3.5 meV higher than the band there. Near that point they part by 2αk, with a linear coefficient α of 0.27 eV Å along [1 0 0] and next to nothing across it. The spins keep mostly to one axis, along [0 1 0]. Their component along it makes up 100% of their squared length, with each direction of k weighted by its splitting squared. Rashba's pattern makes up 50% of the spins' squared length, with the same weights.", "Spins at the conduction edge: the band's two branches lie 220 meV apart. The edge lies 0.113 Å⁻¹ from the zone-boundary point k = (0.5, 0, 0.5), where time reversal makes them meet, and 68 meV lower than the band there. Near that point they part by 2αk, with a linear coefficient α of 1.22 eV Å along [1 0 0] and next to nothing across it. The spins keep mostly to one axis, along [0 1 0]. Their component along it makes up 100% of their squared length, with each direction of k weighted by its splitting squared. Rashba's pattern makes up 50% of the spins' squared length, with the same weights."]}, "run_times": {"this_property": ["r²SCAN single point, 2 runs (12 atoms): 16 s (25 k-points) and 35 s (100 k-points) on 4 vCPUs (Intel Xeon).", "r²SCAN single point with band energies (12 atoms, 25 k-points, bands at 50 k-points): 12 s on 16 vCPUs (Intel Xeon).", "r²SCAN single point with band energies (12 atoms, 25 k-points, bands at 31 k-points): 31 s on 4 vCPUs (Intel Xeon).", "r²SCAN+SOC single point with band energies (12 atoms, 25 k-points, with a search for the band edges over many further k-points): 26 s on 16 vCPUs (AMD EPYC).", "Together these used 16 vCPU-minutes."]}}